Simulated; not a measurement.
{"formula": "Pt2B", "space_group": "P6_3/mmc", "property": "relaxed structure and ground state", "method": {"name": "BEEF-vdW", "program": "VASP 6.6.1", "in_general": "The crystal is relaxed with density functional theory in VASP, a plane-wave PAW code, using BEEF-vdW, a nonlocal van der Waals functional that was trained on molecules, solids and surfaces, with spin. DFT starts from a learned potential's guess (PET-MAD or PET-OMat) where that lies near the starting structure, and from the starting structure too where the guess goes far. A few collinear magnetic orders are tried wherever a moment survives, and the relaxation keeps the starting symmetry unless such an order lowers it. All this is at 0 K, for perfectly ordered crystals, without zero-point energy, spin–orbit coupling or a Hubbard U. VASP gives the energies, forces and stresses, and our own optimiser moves the atoms and the cell, with the stress corrected for the finite cutoff."}, "structure": {"cell": {"a": 2.959, "c": 10.466}, "sites": [["Pt", "4f", "1/3", "2/3", 0.6168], ["B", "2c", "1/3", "2/3", 0.25]], "relaxed_in": "BEEF-vdW", "starting_structure": "a calculated one from the Materials Project", "before_relaxation": {"space_group": "P6_3/mmc", "cell": {"a": 2.928, "c": 10.357}, "sites": [["Pt", "4f", "1/3", "2/3", 0.6162], ["B", "2c", "1/3", "2/3", 0.25]]}}, "values": {"volume_Å3_per_atom": 13.22, "density_g_per_cm3": 16.78, "formation_energy_eV_per_atom": -0.156, "band_gap_eV": 0.0, "magnetic_order": "none"}, "notes_on_the_results": {"notes": ["Relaxed Pt₂B: space group P6_3/mmc, 6 atoms in the primitive cell, 13.22 Å³ per atom, 16.78 g/cm³", "Neighbours: Pt has 3 B at 2.21 Å and 10 Pt (1 at 2.79, 6 at 2.96 and 3 at 2.98 Å). B has 6 Pt at 2.21 Å [BPt₆ trigonal prism].", "Formation energy: −0.156 eV per atom, from fcc Pt (space group Fm-3m, ferromagnetic in BEEF-vdW, unlike the real metal) and α-rhombohedral B (space group R-3m).", "Magnetism: no moments. No lower state came from starting with parallel spins.", "Band gap (BEEF-vdW): none, so it is a metal. The density of states at the Fermi level, averaged over about 0.1 eV, is 0.62 per eV per atom."], "on_the_method": {"caveats": ["This is the hexagonal structure that was first published. A later study finds Pt₂B to be monoclinic."]}}, "run_times": {"this_calculation": ["VASP, BEEF-vdW single point, 4 runs (6 atoms): from 25 s (363 k-points, light settings) to 49 s (363 k-points, spin-polarised, light settings) on 16 vCPUs, summing to 2.5 min.", "The learned potential PET-OMat, finite-difference Hessian to precondition DFT's relaxation (6 atoms): 12 s on 4 vCPUs (AMD EPYC).", "VASP, BEEF-vdW relaxation (6 atoms, 300 k-points, 6 steps): 1.9 min on 16 vCPUs (Intel Xeon).", "VASP, BEEF-vdW single point with band energies (6 atoms, 676 k-points, bands at 124 k-points): 70 s on 16 vCPUs (AMD EPYC).", "Together these used 90 vCPU-minutes."]}}